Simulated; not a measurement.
{"formula": "K3Tm2BiTe6", "space_group": "C2/m", "property": "band gap", "method": {"name": "HSE06, without phonons or spin–orbit coupling, but for the values that name the coupling", "program": "Our DFT code (and our DFT code for the ground state's spin–orbit coupling)", "known_error": "In our tests on 56 compounds of Tl, Pb or Bi, HSE06 without spin–orbit coupling missed the measured gap by 0.5 eV on average, and was usually too wide."}, "notes": ["HSE06's band edges were sought on its k-mesh, at points where the ground state's bands lie at or near their edges, and where its own levels pointed to a narrower gap. So a place that symmetry doesn't fix is usually taken from those bands, and is only rough.", "Real 4f levels can lie within the gap, and absorb light below it.", "In our tests on 16 gaps under 4 eV, HSE06 with the coupling was 0.2 eV narrower than measured on average, and it can be 1 eV narrower in an ionic crystal.", "Coordinates of k are in the reciprocal axes of the conventional cell.", "The remaining notes are on the crystal's structure and ground state.", "Tm is calculated as trivalent, with its 4f electrons held in the core, so their moment and levels are left out. Its PAW file is pslibrary's, regenerated with an added f projector that was set by agreement with VASP.", "Tm's empty 4f level may really lie below the conduction band, and narrow the gap."], "structure": {"cell": {"a": 7.725, "b": 13.379, "c": 8.491, "beta": 107.65}, "sites": [["K", "2a", 0, 0, 0], ["K", "4g", 0, 0.3366, 0], ["Tm", "4h", 0, 0.1672, 0.5], ["Bi", "2d", 0, 0.5, 0.5], ["Te", "4i", 0.2285, 0, 0.7091], ["Te", "8j", 0.2408, 0.3295, 0.7106]], "relaxed_in": "r²SCAN+rVV10", "starting_structure": "a calculated one from the Alexandria database"}, "values": {"band_gap_eV": 2.75, "gap_type": "indirect", "valence_top_at": "near k = (0.13, 0.11, −0.04)", "conduction_bottom_at": "zone-boundary point k = (0, 1, 0)", "least_direct_gap_eV": 2.99, "least_direct_gap_at": "near k = (0.04, 0.33, 0)", "band_gap_with_spin_orbit_eV": 1.93, "least_direct_gap_with_spin_orbit_eV": 1.94}, "ground_state": {"method": "r²SCAN+rVV10", "program": "Our DFT code, and our DFT code for spin–orbit coupling", "energy_above_hull_meV_per_atom": 3, "band_gap_eV": 2.38, "band_gap_with_spin_orbit_eV": 1.56, "magnetic_order_without_4f_moments": "none"}, "notes_on_the_results": {"notes": ["The gap with spin–orbit coupling is HSE06's, less the 0.82 eV that the coupling takes from the gap in r²SCAN+rVV10 on this structure. That is only an estimate. The least direct gap with it is estimated in the same way. HSE06 itself wasn't run with the coupling, which the build that ran it can't add with 4f electrons in the core.", "The remaining notes are on the crystal's structure and ground state.", "The earlier builds can't add it with PAW files that hold 4f electrons in the core. The two runs' gaps are 1.54 eV with the coupling and 2.36 eV without it, and the gap that is given adds that change to the ground state's own."]}, "run_times": {"this_property": ["Our DFT code, HSE06 single point with band energies (12 atoms, 3×3×3 k-mesh, bands at 9 k-points): 4.6 min on 16 vCPUs (Intel Xeon)."]}}